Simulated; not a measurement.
{"title": "CF₄ breaking its C–F bond, on bare W(110)", "sort": "an etchant's dissociation", "process": "chemical etching, by neutral molecules or atoms in a vacuum, with no ions, light or solvent", "equation": "the surface + CF₄(g) → CF₂ (on 1 W) + 2 F (each on 1 W)", "notation": "A star marks an atom that is bound to the rest of the solid, a dot a dangling bond, and (g) one molecule or atom in the gas.", "surface": "bare W(110).", "molecules": ["CF₄, carbon tetrafluoride"], "series": [{"series": "A molecule breaks one of its bonds on a bare surface (the surface: bare W(110))", "what_changes": "the etchant", "here": "CF₄"}, {"series": "A molecule breaks one of its bonds on a bare surface (the etchant: CF₄)", "what_changes": "the surface and its site", "here": "bare W(110)"}], "method": {"slab": "The slab was cut from the bulk crystal, with 4 atomic layers. The lowest 2 are held at the bulk's places. For this record DFT relaxed all but the 32 held atoms of the slab's 64 (W₆₄), in a periodic cell of 10.95 by 10.95 Å at 109° (1.13 nm²) that is 27.5 Å high.", "dft": "Plane-wave PAW DFT, with a cutoff of 570 eV (around which the plane waves fade out), a 3×3 mesh of k-points centred on Γ, Gaussian smearing of 0.2 eV and a dipole correction. Each gas is one molecule in a box, at the same cutoff. Structures were converged on r²SCAN+rVV10's own forces, to 0.03 eV/Å unless a doubt says otherwise, by our optimiser, in which a learned potential only chooses the next point. Each energy is then a single point with a search for lower electronic states, magnetic ones included. The values in rev-vdW-DF2 and RPBE are such single points on r²SCAN+rVV10's structures, and not those methods' own minima or saddles. RPBE has no dispersion term, so can put a state that dispersion binds, as it does a large adsorbed molecule, far too high.", "search": "Paths were searched with the potential PET-MAD (PET-MAD-S 1.6, learned from r²SCAN without spin), with D3(BJ) added. From 3 choices of reacting atoms it relaxed 109 poses with the bonds half made, tried to climb from 17 of them to saddles, and drove the bonds from 10 other starts, and found 17 paths, repeats included. The choices were of these sorts: with only F drawn to W; with F drawn to W and C to W. 2 of the lowest paths were then tried in DFT. The record gives one that runs downhill from the gas if there is one, and otherwise the lowest, preferring those without side reactions. Each saddle has a negative curvature in DFT, and was followed down on both sides. A lower path, or another reaction altogether, may exist. Any barrier between the gas and the path's start wasn't searched for in DFT. Beside those counts, a second search from 33 new starts, with another learned potential, offered DFT no further path. The lowest product was sought from poses of the whole gas, and then by 415 relaxations in another learned potential, with the fragments set down at random sites or as in like cases' products. DFT relaxed 4 of the forms that those searches gave. The times that are listed leave out those searches' runs on the potentials.", "zero_point_terms": "They are harmonic, from the vibrations of 6 atoms at and around the reacting bonds, with all the others held.", "warnings": "The optimiser's points go through the program's interface for dynamics, which can warn of a trajectory's energy whenever the search jumps to an unrelated structure. A real change of electronic state at a given structure shows against its single point, and is then listed as a doubt."}, "known_errors": ["This sort of step hasn't been checked against measurements. Where 17 saddles from the same search were set against experiments, mostly for small molecules on silicon and metals, r²SCAN+rVV10's energy from the gas was off by 0.38 eV on average (70% of their mean size), and too low in 16. In a related check of 14 measured bonds of H, O, Cl and I atoms to metals, r²SCAN+rVV10 overbound by a mean 12% (28% in the four with a halogen), where RPBE erred by 5%.", "In a random 44 steps with a whole barrier, a harder search from another seed moved that by a mean 0.04 eV (3%), and lowered no highest saddle by over 0.05 eV, but in two it found only a barrier 0.3 or 0.5 eV (5 or 48%) higher. Of eight with a partial or stray path, it lowered one by 1.05 eV (75% of those barriers' mean). Of 11 with no barrier, it gave a saddle in one. ", "Energies are electronic ones, extrapolated to no smearing, with no zero-point, thermal or entropy terms and no spin–orbit coupling. They hold for this slab and coverage, and the slab's size wasn't varied for this case."], "doubts": ["Some of these results are doubtful; see the notes after them."], "reacting_bonds": {"mechanism_searched": "One C–F bond parts. The halves were drawn towards open atoms of the surface, but are free to end anywhere, or to part further.", "site_and_mechanism": "with only F drawn to W", "bonds_to_break": ["F66–C65"], "pairs_that_the_search_drew_together": ["W49–F66"]}, "outcome": "Two saddles were found on the path. The lowest product found with no other bond of the gas parted is CF₃ (on 3 W) + F (on 2 W).", "values": [{"quantity": "barrier", "definition": "The energy of saddle 1 less that of the path's start. It's the path's largest rise from a minimum to a later saddle.", "eV": {"r²SCAN+rVV10": 1.23, "rev-vdW-DF2": 1.1, "RPBE": 1.27}, "agreement": "The slab's 2 methods with dispersion span 0.13 eV, or 11% of r²SCAN+rVV10's value.", "zero_point_term_to_add_eV": {"r²SCAN+rVV10": -0.08}}, {"quantity": "saddle's energy from the gas", "definition": "The energy of saddle 1 less that of the reactants apart. It's negative where the saddle lies below the gas's level.", "eV": {"r²SCAN+rVV10": 1.01, "rev-vdW-DF2": 0.97, "RPBE": 1.41}, "agreement": "The slab's 2 methods with dispersion agree on the sign, and span 0.04 eV, or 4% of r²SCAN+rVV10's value. RPBE, without dispersion, has the same sign as r²SCAN+rVV10.", "zero_point_term_to_add_eV": {"r²SCAN+rVV10": -0.07}}, {"quantity": "reverse barrier", "definition": "The energy of saddle 1 less that of the path's end. It's the largest such rise on the way back from the path's end.", "eV": {"r²SCAN+rVV10": 3.73, "rev-vdW-DF2": 3.55, "RPBE": 3.31}, "agreement": "The slab's 2 methods with dispersion span 0.18 eV, or 5% of r²SCAN+rVV10's value.", "zero_point_term_to_add_eV": {"r²SCAN+rVV10": 0.03}}, {"quantity": "largest rise", "definition": "Each method's own largest rise from one state to a later one, between the reactants and the products, among the states that it calculated. In r²SCAN+rVV10 it's from the path's start to saddle 1.", "eV": {"r²SCAN+rVV10": 1.23, "rev-vdW-DF2": 1.1, "RPBE": 1.41}, "agreement": "The slab's 2 methods with dispersion span 0.13 eV, or 11% of r²SCAN+rVV10's value.", "zero_point_term_to_add_eV": {"r²SCAN+rVV10": -0.08}}, {"quantity": "adsorption energy", "definition": "The energy of the path's start less that of the reactants apart. It's negative where the gas binds, before it reacts. Only places near the reacting sites were searched.", "eV": {"r²SCAN+rVV10": -0.22, "rev-vdW-DF2": -0.13, "RPBE": 0.14}, "agreement": "The slab's 2 methods with dispersion agree on the sign, and span 0.09 eV, or 41% of r²SCAN+rVV10's value. RPBE, without dispersion, has the opposite sign to r²SCAN+rVV10.", "zero_point_term_to_add_eV": {"r²SCAN+rVV10": 0.01}}, {"quantity": "reaction energy", "definition": "The energy of the path's end less that of the reactants apart. It's negative where the step releases energy. The product is the minimum in which this path ends, and may not be the lowest.", "eV": {"r²SCAN+rVV10": -2.73, "rev-vdW-DF2": -2.58, "RPBE": -1.9}, "agreement": "The slab's 2 methods with dispersion agree on the sign, and span 0.15 eV, or 5% of r²SCAN+rVV10's value. RPBE, without dispersion, has the same sign as r²SCAN+rVV10.", "zero_point_term_to_add_eV": {"r²SCAN+rVV10": -0.1}}, {"quantity": "reaction energy to the lowest product found, with no further reaction", "definition": "The energy of the same bond's splitting, to the lowest product of a separate search over sites and conformers, which a learned potential proposed and DFT relaxed. No path to that product was calculated. This case's series take this value. In it C65 is bonded to F69, F68, F67 and W54; F66 is bonded to W49 and W52. The path's own product is lower, but has reacted further.", "eV": {"r²SCAN+rVV10": -2.09, "rev-vdW-DF2": -1.84, "RPBE": -0.89}, "agreement": "The slab's 2 methods with dispersion agree on the sign, and span 0.25 eV, or 12% of r²SCAN+rVV10's value. RPBE, without dispersion, has the same sign as r²SCAN+rVV10."}], "rate_constants": {"about": "log₁₀ of rates in s⁻¹ over one saddle at one site, by harmonic transition-state theory. Each takes its method's energies, and r²SCAN+rVV10's quantum vibrations of the atoms that the zero-point terms cover, with those under 50 cm⁻¹ raised to that. The spread is that of the methods with dispersion. It isn't the whole error, since tunnelling, other paths, anharmonic motion and the other atoms' entropy are left out. None is given where a barrier is too low for the theory, or from a molecule that the method binds by under 3kT. They haven't been checked against measurements, and aren't rates of growth or etching.", "tables": [{"of": "From the gas over saddle 1. It's for a free site and an ideal gas at 1 Torr, and holds while adsorbed molecules mostly desorb again. None is given where they would mostly fill the site.", "rates": [{"celsius": 25, "log10_per_second": {"r²SCAN+rVV10": -13.5, "rev-vdW-DF2": -12.9, "RPBE": -20.4}, "spread_in_decades": 0.6}, {"celsius": 250, "log10_per_second": {"r²SCAN+rVV10": -6.1, "rev-vdW-DF2": -5.7, "RPBE": -10.0}, "spread_in_decades": 0.4}, {"celsius": 600, "log10_per_second": {"r²SCAN+rVV10": -1.8, "rev-vdW-DF2": -1.6, "RPBE": -4.2}, "spread_in_decades": 0.2}]}, {"of": "From the path's start over saddle 1. The molecule can desorb instead, so this doesn't rank gases by how readily they react.", "rates": [{"celsius": 25, "log10_per_second": {"r²SCAN+rVV10": -6.9, "rev-vdW-DF2": -4.8, "RPBE": null}, "spread_in_decades": 2.1}, {"celsius": 250, "log10_per_second": {"r²SCAN+rVV10": 1.7, "rev-vdW-DF2": null, "RPBE": null}}]}, {"of": "Backwards from the path's end over saddle 1.", "rates": [{"celsius": 25, "log10_per_second": {"r²SCAN+rVV10": -50.8, "rev-vdW-DF2": -47.7, "RPBE": -43.8}, "spread_in_decades": 3.1}, {"celsius": 250, "log10_per_second": {"r²SCAN+rVV10": -23.4, "rev-vdW-DF2": -21.7, "RPBE": -19.4}, "spread_in_decades": 1.7}, {"celsius": 600, "log10_per_second": {"r²SCAN+rVV10": -8.9, "rev-vdW-DF2": -7.8, "RPBE": -6.5}, "spread_in_decades": 1.1}]}]}, "notes": ["Where two minima follow each other on the path, the saddle between them wasn't located. They can differ in conformation or in bonding."], "states": {"about": "All of these are r²SCAN+rVV10's, unless a key names another method. An atom's number is its place in the cell, and a bonded neighbour is any atom within about 1.3 times the sum of the covalent radii, which at a saddle can be a mere contact. Energies count from the surface before the step, with any arriving gas far away. An imaginary wavenumber is from DFT's curvature along a direction that the optimiser's model gave, so its size is a lower limit. Stiff vibrations are the harmonic ones above 1300 cm⁻¹, of the atoms around the reacting bonds alone. Atoms' moments are Hirshfeld's. Where a molecule has no bound empty level, its LUMO is a state of its box. A d band's centre is taken from 10 eV below the Fermi level to 5 eV above. The dipole is the whole cell's, and is positive where its positive end is on top.", "in_order": [{"state": "the surface before the step", "is": "a minimum", "bonded_neighbours_Å": {"W49": "10 W at 2.68 to 3.16"}, "bader_charges_e": {"W49": -0.06}, "work_function_eV": 4.99, "d_band_centres_from_the_fermi_level_eV": {"W49": -0.2}, "dipole_e_Å": 0.06}, {"state": "the arriving gas", "is": "a molecule of CF₄", "lengths_Å": {"F66–C65": 1.32}, "bonded_neighbours_Å": {"C65": "F67 1.32, F66 1.32, F69 1.32, F68 1.32", "F66": "C65 1.32"}, "bader_charges_e": {"C65": 2.66, "F66": -0.66}, "homo_lumo_gap_eV": {"r²SCAN+rVV10": 10.81}}, {"state": "the path's start", "is": "a minimum", "energy_eV": -0.22, "lengths_Å": {"F66–C65": 1.33, "W49–F66": 4.27}, "bonded_neighbours_Å": {"W49": "10 W at 2.68 to 3.16", "C65": "F67 1.32, F68 1.33, F66 1.33, F69 1.33", "F66": "C65 1.33"}, "bader_charges_e": {"W49": -0.04, "C65": 2.65, "F66": -0.68, "sum over the atoms from the gas": -0.05}, "work_function_eV": 4.84, "dipole_e_Å": 0.15}, {"state": "intermediate 1", "is": "a minimum", "energy_eV": -0.21, "lengths_Å": {"F66–C65": 1.33, "W49–F66": 3.28}}, {"state": "saddle 1", "is": "a saddle", "energy_eV": 1.01, "lengths_Å": {"F66–C65": 1.91, "W49–F66": 2.03}, "imaginary_wavenumber_per_cm": 432, "stiff_vibrations_per_cm": [1323, 1336], "bonded_neighbours_Å": {"W49": "F66 2.03, 10 W at 2.75 to 3.20", "C65": "F69 1.30, F68 1.30, F67 1.30", "F66": "W49 2.03"}, "bader_charges_e": {"W49": 0.33, "C65": 2.28, "F66": -0.65, "sum over the atoms from the gas": -0.36}, "moments_muB": {"cell": 0.43, "W49": 0.02, "C65": 0.29, "F66": 0.02}, "work_function_eV": 4.5, "dipole_e_Å": 0.36}, {"state": "intermediate 2", "is": "a minimum", "energy_eV": -1.99, "lengths_Å": {"F66–C65": 3.23, "W49–F66": 1.88}, "bonded_neighbours_Å": {"W49": "F66 1.88, 10 W at 2.73 to 3.24", "C65": "F68 1.32, F69 1.45, F67 1.45, W64 2.22", "F66": "W49 1.88"}, "bader_charges_e": {"W49": 0.52, "C65": 1.28, "F66": -0.66, "sum over the atoms from the gas": -1.36}, "work_function_eV": 5.15, "dipole_e_Å": -0.05, "other_bonds_since_the_reactants": "W60–F67, W61–F69 and W64–C65 formed"}, {"state": "saddle 2", "is": "a saddle", "energy_eV": -1.41, "lengths_Å": {"F66–C65": 3.1, "W49–F66": 1.89}, "imaginary_wavenumber_per_cm": 186, "bonded_neighbours_Å": {"W49": "F66 1.89, 10 W at 2.73 to 3.25", "C65": "F69 1.34, F68 1.37, F67 1.43, W61 2.45, W64 2.48", "F66": "W49 1.89"}, "bader_charges_e": {"W49": 0.52, "C65": 1.34, "F66": -0.66, "sum over the atoms from the gas": -1.31}, "work_function_eV": 5.1, "dipole_e_Å": -0.01, "other_bonds_since_the_reactants": "W60–F67, W61–C65 and W64–C65 formed"}, {"state": "intermediate 3", "is": "a minimum", "energy_eV": -1.73, "lengths_Å": {"F66–C65": 3.06, "W49–F66": 1.88}, "other_bonds_since_the_reactants": "W60–F67, W61–C65 and W64–F68 formed"}, {"state": "the path's end", "is": "a minimum", "energy_eV": -2.73, "lengths_Å": {"F66–C65": 3.11, "W49–F66": 1.89}, "bonded_neighbours_Å": {"W49": "F66 1.89, 10 W at 2.73 to 3.26", "C65": "F69 1.32, F67 1.32, W61 2.06", "F66": "W49 1.89"}, "bader_charges_e": {"W49": 0.51, "C65": 0.97, "F66": -0.65, "sum over the atoms from the gas": -1.7}, "work_function_eV": 5.3, "dipole_e_Å": -0.14, "other_bonds_since_the_reactants": "W61–C65 and W64–F68 formed, and C65–F68 parted"}]}, "structures": {"about": "Positions in Å of the reacting groups and the atoms that hold them, with the vacuum along +z. The minima and saddles are r²SCAN+rVV10's. The slab is periodic in its plane, so two bonded atoms may be printed a cell apart.", "the path's start": "W49 3.65 5.16 12.64; W60 -0.91 2.58 12.64; W61 0.91 5.16 12.64; W64 1.82 2.58 12.64; C65 2.23 4.27 16.54; F66 1.15 4.90 16.09; F67 2.23 4.29 17.86; F68 2.22 3.01 16.12; F69 3.31 4.88 16.09", "saddle 1": "W49 3.65 5.16 12.79; W60 -0.92 2.58 12.64; W61 0.90 5.15 12.62; W64 1.82 2.57 12.63; C65 3.02 4.30 16.26; F66 3.74 5.32 14.82; F67 1.73 4.31 16.10; F68 3.55 3.12 16.16; F69 3.42 4.97 17.30", "saddle 2": "W49 3.69 5.19 12.87; W60 -0.96 2.58 12.66; W61 0.88 5.12 12.67; W64 1.85 2.59 12.65; C65 0.89 3.69 14.66; F66 3.65 5.10 14.75; F67 -0.36 3.03 14.94; F68 1.79 2.83 15.23; F69 0.86 4.77 15.45", "the path's end": "W49 3.68 5.20 12.85; W60 -0.92 2.56 12.61; W61 0.92 5.16 12.68; W64 1.79 2.54 12.85; C65 0.72 5.30 14.72; F66 3.82 5.00 14.72; F67 0.02 4.51 15.52; F68 2.03 2.48 14.72; F69 1.29 6.18 15.53"}, "notes_on_the_results": {"doubts": ["By the path's end, C65–F68 parted too. The search didn't ask for that, and the energies include it."]}, "run_times": ["search for the step's paths with the learned potential PET-MAD and D3(BJ) (69 atoms): 2,561 s on 16 vCPUs (AMD EPYC).", "starts for a second search with the learned potential PET-MAD and D3(BJ) (69 atoms): 140 s on 8 vCPUs (Intel Xeon).", "searches for saddles and their ends with a learned potential, and not DFT (69 atoms): 57 s on one shared H100.", "r²SCAN+rVV10 relaxation, with the learned potential PET-MAD choosing the steps, 8 runs (64 to 69 atoms): 153 to 1,203 s each on 16 vCPUs (AMD EPYC, AMD EPYC 9755, Intel Xeon, Intel Xeon 6975P-C).", "r²SCAN+rVV10 single point, with a search for lower electronic states, 11 runs (64 to 69 atoms): 769 to 1,719 s each on 16 vCPUs (AMD EPYC, AMD EPYC 9755, Intel Xeon, Intel Xeon 6975P-C).", "r²SCAN+rVV10 relaxation of a molecule in the DFT code, with the learned potential PET-MAD choosing the steps (5 atoms): 15 s on 8 vCPUs (AMD EPYC).", "r²SCAN+rVV10 single point of a molecule in the DFT code, with a search for lower electronic states (5 atoms): 16 s on 8 vCPUs (AMD EPYC).", "r²SCAN+rVV10 search for saddles and their ends in the DFT code, with the learned potential PET-MAD choosing the steps (69 atoms): 6,481 s on 16 vCPUs (AMD EPYC).", "r²SCAN+rVV10 search for saddles and their ends in the DFT code, with the learned potential PET-MAD choosing the steps (69 atoms): 27,677 s on 32 vCPUs (Intel Xeon).", "r²SCAN+rVV10 single point, with a search for lower electronic states, 7 runs (69 atoms): 280 to 1,076 s each on 32 vCPUs (AMD EPYC, Intel Xeon).", "rev-vdW-DF2 single point, with a search for lower electronic states, 2 runs (64 to 69 atoms): 829 to 1,340 s each on 16 vCPUs (Intel Xeon, Intel Xeon Platinum 8488C).", "RPBE single point, with a search for lower electronic states, 2 runs (64 to 69 atoms): 569 to 641 s each on 16 vCPUs (AMD EPYC 9755, Intel Xeon).", "rev-vdW-DF2 single point of a molecule in the DFT code, with a search for lower electronic states (5 atoms): 10 s on 8 vCPUs (AMD EPYC).", "RPBE single point of a molecule in the DFT code, with a search for lower electronic states (5 atoms): 5 s on 8 vCPUs (AMD EPYC).", "rev-vdW-DF2 single points on 5 structures in the DFT code, with a search for lower electronic states (69 atoms): 925 s on 32 vCPUs (AMD EPYC).", "RPBE single points on 5 structures in the DFT code, with a search for lower electronic states (69 atoms): 3,130 s on 32 vCPUs (Intel Xeon).", "r²SCAN+rVV10 force constants by finite differences in the DFT code, 5 runs (64 to 69 atoms): 490 to 2,968 s each on 16 vCPUs (Intel Xeon).", "r²SCAN+rVV10 force constants by finite differences in the DFT code (5 atoms): 65 s on 8 vCPUs (AMD EPYC).", "r²SCAN+rVV10 force constants by finite differences in the DFT code (69 atoms): 2,637 s on 32 vCPUs (AMD EPYC)."]}